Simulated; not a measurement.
{"formula": "Pd3CrSe4", "space_group": "P-43m", "property": "orbital make-up of the electronic states", "method": {"name": "r²SCAN, with Löwdin's projections of the states", "program": "our DFT code", "known_error": "In our tests on 61 crystals, our DFT code and VASP agreed within 0.05 eV on a centre and 1 point on a share nine times in ten, but another choice of orbitals often changes a share by 10 to 60% of itself, and typically moves a centre by 0.1 eV, or by 0.3 for an early metal's d and 0.7 for a metal's p."}, "notes": ["Our DFT code projects the states on free atoms' orbitals, made orthogonal by Löwdin's method, and our own script averages over energy, so counts and shares are approximate.", "A shell's centre is the mean energy of the middle 80% of its filled states, over all its element's atoms, and its marks are the means around their 10% and 90% points. Its count includes its share of the bonds, so a formally empty shell has one too.", "Energies are from the Fermi level, and states are counted down to −12 eV, or −17 for Cr 3d and Se 4p. A shell may have gaps between its marks, so its centre is a mean and needn't be a level. Weight in a distant band can pull a mark far out, and the centre too.", "Densities of states are of both spins, and are converged to about 5%, except beside narrow peaks and in dips. Those at the Fermi level are averaged over about 0.1 eV, so beside a steep edge they take in its tail.", "The rest of the states lies in shells that aren't named, such as most elements' outer s, or in no orbital, as between the atoms. Most metals' empty p shells aren't projected on, so their neighbours' counts and shares take in part of that weight.", "These states are calculated without spin–orbit coupling, which would split Se 4p.", "The remaining notes are on the crystal's structure and ground state.", "Without a U, r²SCAN can turn an insulating sulfide or selenide with moments into a metal, as r²SCAN did GaV₄S₈ in our tests, though most such metals had no gap in HSE06 either."], "caution": "The crystal's structure or ground state is in some doubt; see the notes after the results.", "values": {"filled_shells": {"Pd 4d": {"electrons_per_atom": 9.1, "centre_eV": -3.12, "lower_mark_eV": -5.2, "upper_mark_eV": -1.2}, "Cr 3d": {"electrons_per_atom": 5.2, "centre_eV": -2.43, "lower_mark_eV": -5.8, "upper_mark_eV": -0.6}, "Se 4p": {"electrons_per_atom": 4.3, "centre_eV": -4.09, "lower_mark_eV": -5.6, "upper_mark_eV": -0.9}}, "states_at_the_fermi_level_per_eV_per_atom": 0.79, "mean_states_per_eV_per_atom_in_ranges_from_the_fermi_level": {"−1.5 to 0 eV": 0.64, "−0.3 to 0 eV": 1.05, "0 to 0.3 eV": 0.49, "0 to 1.5 eV": 0.66}, "shares_at_the_fermi_level_percent": {"Se 4p": 46, "Pd 4d": 37, "Cr 3d": 11, "the rest": 5}, "states_at_the_fermi_level_per_eV_per_atom_of_its_element": {"Pd 4d": 0.79, "Cr 3d": 0.72, "Se 4p": 0.74}}, "structure": {"cell": {"a": 5.796}, "sites": [["Pd", "3c", 0, 0.5, 0.5], ["Cr", "1b", 0.5, 0.5, 0.5], ["Se", "4e", 0.2683, 0.2683, 0.2683]], "relaxed_in": "r²SCAN", "starting_structure": "a calculated one from the Alexandria database"}, "ground_state": {"method": "r²SCAN", "program": "our DFT code", "energy_above_hull_meV_per_atom": 207, "magnetic_order": "antiferromagnetic", "kind_of_order_is_decided_in_this_method": false}, "notes_on_the_results": {"notes": ["Within 1.5 eV of the Fermi level the density of states, per eV and atom and averaged over about 0.1 eV, is highest (1.23) at +1.25 eV. Within 1.5 eV of the Fermi level it is lowest (0.20) at +1.00 eV.", "The remaining notes are on the crystal's structure and ground state.", "The magnetic order is undecided, since the lowest states are too close to rank with confidence. Only some starts reach its moments, and DFT often gives such a metal moments that the real one lacks, so this one's may not be real."]}, "run_times": {"this_property": ["Our DFT code, r²SCAN single point with density of states (16 atoms, 6×6×6 k-mesh, 10×10×10 k-mesh for the density of states, spin-polarised): 70 s on 16 vCPUs (AMD EPYC)."]}}